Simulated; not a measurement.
{"formula": "W5Mo11", "space_group": "Pm", "property": "plasma frequency and Fermi velocity", "method": {"name": "r²SCAN", "program": "The DFT code and BoltzTraP2 26.3.1", "known_error": "In our tests on 28 metals, its plasma frequencies missed the measured ones by 13% in the median and were mostly too high, most of all in the magnets Fe and FeSn, at 1.7 and 2.6 times the measured."}, "notes": ["BoltzTraP2 interpolated the bands from 13052 irreducible k-points. The sums over the Fermi surface are at 300 K, without spin–orbit coupling. The plasma frequency is Drude's, unscreened. All electrons are taken to have one mean free path λ, which isn't calculated. Correlations that make electrons heavier are left out."], "caution": "Some of these results are doubtful; see the notes after them.", "structure": {"cell": {"a": 6.309, "b": 6.314, "c": 6.315, "beta": 90.01}, "sites": [["W", "1a", 0, 0, 0], ["W", "1a", 0.4991, 0, 0.9998], ["W", "1b", -0.0001, 0.5, 0.4991], ["W", "2c", 0.7493, 0.2502, 0.7493], ["Mo", "1a", 0.4992, 0, 0.4991], ["Mo", "1a", 0.9998, 0, 0.4993], ["Mo", "1b", 0.4992, 0.5, 0.4994], ["Mo", "1b", 0.4992, 0.5, 0.9999], ["Mo", "1b", 0.9998, 0.5, 0.9998], ["Mo", "2c", 0.2496, 0.2501, 0.2496], ["Mo", "2c", 0.2497, 0.2501, 0.7494], ["Mo", "2c", 0.7493, 0.2502, 0.2496]], "relaxed_in": "r²SCAN", "starting_structure": "a calculated one from the Alexandria database"}, "values": {"plasma_frequency_eV": 6.97, "rms_fermi_velocity_1e5_m_per_s": 7.82, "resistivity_times_mean_free_path_1e-16_ohm_m2": 8.95, "lowest_plasma_frequency_eV": 6.94, "highest_plasma_frequency_eV": 6.99, "resistivity_times_mean_free_path_along_best_axis_1e-16_ohm_m2": 8.86, "resistivity_times_mean_free_path_along_worst_axis_1e-16_ohm_m2": 9.03}, "ground_state": {"method": "r²SCAN", "program": "dft", "energy_above_hull_meV_per_atom": 5, "magnetic_order": "none"}, "notes_on_the_results": {"notes": ["The plasma frequency is 6.99 eV at 11° from c, 6.97 along b and 6.94 at 11° from the normal to the bc plane, with a root mean square of 6.97. On their own k-mesh, these sums have 0.48 states per eV and atom at the Fermi level.", "The resistivity times λ is 8.86 × 10⁻¹⁶ Ω m² at 15° from c, 8.96 along b and 9.03 at 15° from the normal to the bc plane, with a harmonic mean of 8.95.", "These figures aren't quite converged: between the two densest k-meshes that were used, the lowest, the middle and the highest plasma frequency differ by 0.25, 0.25 and 0.26 eV, and their root mean square by 4%."]}, "run_times": {"this_property": ["r²SCAN single point with band energies, 34 runs (16 atoms, 200 k-points): from 21 s (bands at 92 k-points) to 4.5 min (bands at 768 k-points) on 16 vCPUs, summing to 53 min.", "BoltzTraP2, band interpolation and Boltzmann transport, 4 runs (16 atoms, 13 bands): from 8 s (92 irreducible k-points) to 24 s (1,688 irreducible k-points) on 4 vCPUs (AMD EPYC), summing to 59 s.", "BoltzTraP2, band interpolation and Boltzmann transport, 2 runs (16 atoms, 13 bands): 70 s (4,631 irreducible k-points) and 9.0 min (13,052 irreducible k-points) on 32 vCPUs (Intel Xeon).", "Together these used 20 vCPU-hours."]}}